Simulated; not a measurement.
{"formula": "C24H30N8O6S2", "space_group": "P-1", "property": "electric field gradients and quadrupole couplings", "method": {"name": "r²SCAN+rVV10", "program": "dft", "known_error": "In our tests on 74 crystals, 83 quadrupole couplings of various elements lay typically 10% from the measured ones, and within 25% four times in five, though small ones can be far off."}, "notes": ["The gradients are for atoms at rest. Vzz is the tensor's principal value of largest size. A coupling is the size of eQVzz/h, for the isotope's tabulated quadrupole moment Q (Stone, IAEA, INDC(NDS)-0833, 2021). A site's number counts its element's sites in the structure's order.", "Our tests had no ²H, and no ¹⁴N in a molecule. Where water or a CH₃, NH₃ or NH₄ group turns, a measured coupling is an average, and can be far smaller."], "caution": "The crystal's structure or ground state is in some doubt; see the notes after the results.", "values": {"sites": {"C1": {"Vzz_1e21_V_per_m2": 3.15, "asymmetry": 0.22}, "C2": {"Vzz_1e21_V_per_m2": 3.25, "asymmetry": 0.15}, "C3": {"Vzz_1e21_V_per_m2": -2.54, "asymmetry": 0.73}, "C4": {"Vzz_1e21_V_per_m2": -2.23, "asymmetry": 0.58}, "C5": {"Vzz_1e21_V_per_m2": 2.92, "asymmetry": 0.33}, "C6": {"Vzz_1e21_V_per_m2": 2.86, "asymmetry": 0.11}, "C7": {"Vzz_1e21_V_per_m2": 3.39, "asymmetry": 0.07}, "C8": {"Vzz_1e21_V_per_m2": 3.03, "asymmetry": 0.18}, "C9": {"Vzz_1e21_V_per_m2": 2.95, "asymmetry": 0.18}, "C10": {"Vzz_1e21_V_per_m2": 2.86, "asymmetry": 0.58}, "C11": {"Vzz_1e21_V_per_m2": 2.84, "asymmetry": 0.25}, "C12": {"Vzz_1e21_V_per_m2": 2.91, "asymmetry": 0.08}, "H1": {"Vzz_1e21_V_per_m2": 2.9, "asymmetry": 0.05, "isotope": "2H", "quadrupole_coupling_size_MHz": 0.201, "highest_NQR_line_MHz": 0.153}, "H2": {"Vzz_1e21_V_per_m2": 2.87, "asymmetry": 0.06, "isotope": "2H", "quadrupole_coupling_size_MHz": 0.198, "highest_NQR_line_MHz": 0.152}, "H3": {"Vzz_1e21_V_per_m2": 2.89, "asymmetry": 0.06, "isotope": "2H", "quadrupole_coupling_size_MHz": 0.199, "highest_NQR_line_MHz": 0.152}, "H4": {"Vzz_1e21_V_per_m2": 2.94, "asymmetry": 0.05, "isotope": "2H", "quadrupole_coupling_size_MHz": 0.203, "highest_NQR_line_MHz": 0.155}, "H5": {"Vzz_1e21_V_per_m2": 3.43, "asymmetry": 0.18, "isotope": "2H", "quadrupole_coupling_size_MHz": 0.237, "highest_NQR_line_MHz": 0.189}, "H6": {"Vzz_1e21_V_per_m2": 2.86, "asymmetry": 0.04, "isotope": "2H", "quadrupole_coupling_size_MHz": 0.198, "highest_NQR_line_MHz": 0.15}, "H7": {"Vzz_1e21_V_per_m2": 3.11, "asymmetry": 0.21, "isotope": "2H", "quadrupole_coupling_size_MHz": 0.215, "highest_NQR_line_MHz": 0.173}, "H8": {"Vzz_1e21_V_per_m2": 2.86, "asymmetry": 0.07, "isotope": "2H", "quadrupole_coupling_size_MHz": 0.197, "highest_NQR_line_MHz": 0.151}, "H9": {"Vzz_1e21_V_per_m2": 3.14, "asymmetry": 0.22, "isotope": "2H", "quadrupole_coupling_size_MHz": 0.217, "highest_NQR_line_MHz": 0.175}, "H10": {"Vzz_1e21_V_per_m2": 3.31, "asymmetry": 0.19, "isotope": "2H", "quadrupole_coupling_size_MHz": 0.229, "highest_NQR_line_MHz": 0.182}, "H11": {"Vzz_1e21_V_per_m2": 3.23, "asymmetry": 0.19, "isotope": "2H", "quadrupole_coupling_size_MHz": 0.223, "highest_NQR_line_MHz": 0.178}, "H12": {"Vzz_1e21_V_per_m2": 2.81, "asymmetry": 0.05, "isotope": "2H", "quadrupole_coupling_size_MHz": 0.194, "highest_NQR_line_MHz": 0.148}, "H13": {"Vzz_1e21_V_per_m2": 3.26, "asymmetry": 0.2, "isotope": "2H", "quadrupole_coupling_size_MHz": 0.225, "highest_NQR_line_MHz": 0.18}, "H14": {"Vzz_1e21_V_per_m2": 2.83, "asymmetry": 0.06, "isotope": "2H", "quadrupole_coupling_size_MHz": 0.196, "highest_NQR_line_MHz": 0.149}, "H15": {"Vzz_1e21_V_per_m2": 2.8, "asymmetry": 0.07, "isotope": "2H", "quadrupole_coupling_size_MHz": 0.193, "highest_NQR_line_MHz": 0.148}, "O1": {"Vzz_1e21_V_per_m2": 12.1, "asymmetry": 0.06, "isotope": "17O", "quadrupole_coupling_size_MHz": 7.47, "highest_NQR_line_MHz": 2.24}, "O2": {"Vzz_1e21_V_per_m2": 12.4, "asymmetry": 0.05, "isotope": "17O", "quadrupole_coupling_size_MHz": 7.68, "highest_NQR_line_MHz": 2.3}, "O3": {"Vzz_1e21_V_per_m2": 12.3, "asymmetry": 0.04, "isotope": "17O", "quadrupole_coupling_size_MHz": 7.63, "highest_NQR_line_MHz": 2.29}, "N1": {"Vzz_1e21_V_per_m2": -10.9, "asymmetry": 0.36, "Vzz_axis": "at 58° to its shortest bond (to N)", "isotope": "14N", "quadrupole_coupling_size_MHz": 5.39, "highest_NQR_line_MHz": 4.53}, "N2": {"Vzz_1e21_V_per_m2": -8.13, "asymmetry": 0.36, "Vzz_axis": "at 80° to the line to its nearest atom, an H", "isotope": "14N", "quadrupole_coupling_size_MHz": 4.02, "highest_NQR_line_MHz": 3.38}, "N3": {"Vzz_1e21_V_per_m2": -7.47, "asymmetry": 0.44, "Vzz_axis": "at 84° to the line to its nearest atom, an H", "isotope": "14N", "quadrupole_coupling_size_MHz": 3.69, "highest_NQR_line_MHz": 3.17}, "N4": {"Vzz_1e21_V_per_m2": -7.66, "asymmetry": 0.42, "Vzz_axis": "at 83° to the line to its nearest atom, an H", "isotope": "14N", "quadrupole_coupling_size_MHz": 3.78, "highest_NQR_line_MHz": 3.23}, "S": {"Vzz_1e21_V_per_m2": -1.4, "asymmetry": 0.34, "isotope": "33S", "quadrupole_coupling_size_MHz": 2.34, "highest_NQR_line_MHz": 1.19}}}, "structure": {"cell": {"a": 6.119, "b": 7.272, "c": 15.337, "alpha": 93.8, "beta": 96.7, "gamma": 98.05}, "sites": [["C", "2i", 0.0295, 0.1276, 0.2495], ["C", "2i", 0.0602, 0.0712, 0.1646], ["C", "2i", 0.1049, 0.9163, 0.9052], ["C", "2i", 0.1662, 0.8042, 0.7353], ["C", "2i", 0.1604, 0.5913, 0.1899], ["C", "2i", 0.2834, 0.4419, 0.016], ["C", "2i", 0.3, 0.8472, 0.8895], ["C", "2i", 0.3308, 0.7901, 0.8042], ["C", "2i", 0.3571, 0.3781, 0.9392], ["C", "2i", 0.3562, 0.6393, 0.1606], ["C", "2i", 0.425, 0.566, 0.0788], ["C", "2i", 0.4466, 0.7448, 0.4096], ["H", "2i", 0.0305, 0.488, 0.1539], ["H", "2i", 0.1553, 0.1184, 0.3042], ["H", "2i", 0.1135, 0.3954, 0.0269], ["H", "2i", 0.1236, 0.6551, 0.2513], ["H", "2i", 0.1931, 0.8653, 0.4502], ["H", "2i", 0.2083, 0.0147, 0.151], ["H", "2i", 0.1875, 0.5379, 0.4122], ["H", "2i", 0.2438, 0.2834, 0.8912], ["H", "2i", 0.253, 0.3249, 0.6092], ["H", "2i", 0.258, 0.0862, 0.5918], ["H", "2i", 0.3985, 1.0145, 0.4105], ["H", "2i", 0.4256, 0.8393, 0.9446], ["H", "2i", 0.4454, 0.4645, 0.4095], ["H", "2i", 0.4806, 0.7352, 0.7911], ["H", "2i", 0.4803, 0.743, 0.2004], ["O", "2i", 0.0741, 0.8389, 0.5686], ["O", "2i", 0.112, 0.5288, 0.6142], ["O", "2i", 0.4406, 0.7614, 0.6212], ["N", "2i", 0.0902, 0.9723, 0.9937], ["N", "2i", 0.3227, 0.8824, 0.4146], ["N", "2i", 0.356, 0.5709, 0.4169], ["N", "2i", 0.3422, 0.2174, 0.6051], ["S", "2i", 0.2007, 0.7282, 0.6265]], "relaxed_in": "r²SCAN+rVV10", "starting_structure": "a measured one from the Crystallography Open Database"}, "ground_state": {"method": "r²SCAN+rVV10", "program": "dft", "energy_above_hull_meV_per_atom": 192, "magnetic_order": "none"}, "notes_on_the_results": {"notes": ["By Löwdin's projections, N1's p orbital along the axis of Vzz holds 1.56 electrons, and the two across it 1.06 each on average; N2's p orbital along the axis of Vzz holds 1.69 electrons, and the two across it 1.28 each on average; N4's p orbital along the axis of Vzz holds 1.67 electrons, and the two across it 1.29 each on average. These counts move charge from anions to cations, so they compare only between sites with like neighbours, and to about 0.03 electron. In our tests such counts followed large changes of a gradient, but not always those of about 10%.", "The remaining notes are on the crystal's structure and ground state.", "In our tests on crystals of molecules, so narrow a gap in r²SCAN+rVV10 was typically 25 to 40% narrower than HSE06's, which may itself be too narrow."]}, "run_times": {"this_property": ["r²SCAN+rVV10 single point with electric field gradients (70 atoms, 60 k-points): 23 s on 16 vCPUs (AMD EPYC).", "r²SCAN+rVV10 single point (70 atoms, 60 k-points): 49 s on 16 vCPUs (AMD EPYC).", "Together these used 19 vCPU-minutes."]}}